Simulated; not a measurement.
{"material": "amorphous B₆₆C₃₄ at 2.868 g/cm³", "family": "covalent amorphous films", "design": {"base": "B", "second": "C", "second_percent": 34, "third": null, "third_percent": 0, "fourth": null, "fourth_percent": 0, "packing": 104}, "nominal_atomic_percent": {"B": 66.0, "C": 34.0}, "method": "One cell of this glass, which learned potentials quenched from the melt and DFT then relaxed. One cell's values scatter about the glass's. Springs hindered gas molecules from forming while it was hot, and where there is Si they also hinder any O from bonding to C or H. The density is an input. So fast a quench leaves far more dangling bonds than a real film has, and the composition may really crystallise or unmix. VASP then calculated the cells in r²SCAN+rVV10 at one k-point, without spin. A cell counts as relaxed if no force is over 0.15 eV/Å. A learned potential proposes how the ions follow a strain or a field, and directions in which it slides are pinned. That can leave one cell's modulus a fifth too high. The moduli are Voigt's averages, an upper bound. Neighbours are counted within 0.4 Å of the sum of their covalent radii but not across four-membered rings, and their means are over the atoms other than hydrogen. The mean bond length averages each kind of bond's median, and leaves out bonds to hydrogen. The formation energy is from the elements' crystals and molecules, whose runs had their own cutoff and k-meshes, with no correction. The electrons' responses are plain r²SCAN's. The spectrum is of independent electrons on a finer mesh, with the empty bands raised by HSE06's shift. The index is at 633 nm, from ε∞ in a finite field, with that spectrum's dispersion. A defect's absorption can pull a cell's index below √ε∞.", "check_against_measurements": {"summary": "Against measurements on deposited films, at their measured densities, this method's mean error, and its root-mean-square error in a change, were: Young's modulus 15% high and 31% (9 cases, and 4 with no value); index 31% high and 76% (10 cases, and 7 with no value); dielectric constant κ 4% low and 23% (13 cases, and 1 with no value). Over amorphous materials of all sorts, they were 1% high and 2% for 50 bond lengths, and 1% high and 13% for 53 coordination numbers. The index did no better than predicting no change. No formation energy or thermal conductivity was compared.", "properties": {"Young's modulus": {"bar": "missed, with an error in a change of 31%, against a bar of 22% and 143% for predicting no change", "least_change_taken_as_resolved": "37%"}, "dielectric constant κ": {"bar": "missed, with an error in a change of 23%, against a bar of 15% and 40% for predicting no change", "least_change_taken_as_resolved": "27%"}, "mean bond length": {"bar": "missed, with an error in a change of 2.7% among films, against a bar of 2% and 22% for predicting no change", "least_change_taken_as_resolved": "4%"}, "mean coordination number": {"bar": "missed, with an error in a change of 13% (15% among films), against a bar of 10% and 69% for predicting no change", "least_change_taken_as_resolved": "17%"}}, "failed": {"refractive index": "an error in a change of 76%, against a bar of 3.5% and 18% for predicting no change"}}, "atoms_in_the_cell": {"B": 66, "C": 34}, "density_g_per_cm3": 2.868, "youngs_modulus_gpa": 534.414, "mean_coordination": 5.24, "mean_bond_length_angstrom": 1.684, "formation_energy_ev_per_atom": 0.366, "pressure_gpa": 19.243, "bulk_modulus_gpa": 316.85, "shear_modulus_gpa": 219.221, "hse06_gap_between_levels_at_gamma_ev": 0.748, "failures": ["It gave no response to a field. The electrons didn't reach self-consistency."], "structure_from_the_learned_potential": {"cubic_cell_side_angstrom": 8.66, "positions_angstrom": {"B": [[5.033, 0.961, 4.167], [3.18, 1.028, 6.009], [6.198, 2.902, 6.031], [7.392, 7.95, 6.837], [7.386, 1.839, 2.412], [4.541, 7.442, 5.953], [0.158, 6.925, 7.009], [4.78, 7.744, 2.76], [5.992, 1.639, 1.313], [3.658, 6.501, 7.802], [5.133, 3.604, 7.08], [3.655, 4.135, 7.819], [6.932, 4.198, 2.556], [5.754, 1.18, 5.823], [2.32, 6.582, 1.304], [5.82, 7.164, 7.253], [3.201, 7.581, 3.574], [0.414, 1.244, 2.907], [8.616, 2.606, 6.985], [6.243, 6.874, 5.612], [4.227, 6.275, 3.512], [8.199, 3.043, 4.439], [0.819, 7.316, 3.414], [6.473, 1.334, 8.232], [7.993, 7.272, 3.992], [8.174, 8.485, 2.604], [5.359, 4.609, 8.419], [1.446, 7.906, 8.008], [5.647, 5.969, 2.647], [0.587, 1.591, 4.477], [8.118, 1.612, 5.608], [3.069, 1.018, 7.97], [5.269, 6.605, 1.008], [0.515, 5.423, 1.358], [2.221, 1.499, 4.602], [6.848, 4.188, 0.604], [5.508, 4.29, 5.328], [1.783, 2.18, 0.64], [1.194, 8.634, 2.02], [2.951, 6.724, 6.256], [7.786, 4.813, 6.107], [2.479, 2.835, 7.98], [1.296, 4.734, 6.765], [2.682, 5.217, 5.434], [3.268, 1.237, 1.205], [0.317, 2.391, 1.605], [4.164, 2.154, 3.236], [8.324, 3.946, 1.421], [8.157, 7.719, 8.582], [8.111, 6.485, 2.403], [2.804, 4.515, 2.355], [1.889, 1.613, 2.208], [5.636, 2.645, 4.317], [2.648, 3.902, 0.635], [3.905, 2.306, 7.128], [7.277, 2.577, 0.683], [4.179, 3.666, 1.422], [6.089, 8.634, 0.856], [4.436, 4.688, 2.888], [1.147, 1.572, 6.108], [8.51, 4.836, 2.881], [3.432, 0.379, 4.314], [7.069, 5.668, 3.602], [2.723, 2.752, 5.805], [0.645, 6.781, 5.17], [5.539, 4.712, 1.549]], "C": [[7.69, 3.193, 5.95], [1.997, 5.137, 1.203], [2.012, 7.4, 2.587], [1.904, 0.376, 6.808], [6.659, 8.362, 8.137], [1.047, 5.244, 5.119], [3.548, 8.569, 0.447], [1.477, 3.079, 6.827], [4.725, 8.038, 1.228], [8.01, 1.922, 8.143], [7.129, 0.391, 5.672], [8.003, 6.468, 0.85], [8.053, 5.178, 0.141], [4.532, 2.13, 1.668], [4.491, 3.841, 4.218], [0.546, 0.032, 0.561], [5.515, 2.042, 7.187], [2.594, 2.34, 3.332], [3.597, 6.55, 4.84], [5.174, 6.13, 8.217], [0.782, 4.224, 4.017], [6.805, 8.046, 4.595], [5.928, 8.587, 3.461], [0.397, 1.402, 0.295], [8.582, 5.374, 7.354], [3.12, 3.887, 4.786], [6.935, 2.907, 3.452], [6.746, 0.357, 2.271], [4.449, 0.284, 5.53], [1.601, 7.567, 6.337], [2.844, 5.27, 7.056], [6.633, 5.405, 5.169], [2.752, 7.394, 0.063], [2.186, 3.749, 3.592]]}}, "structure_relaxed_by_dft": {"cubic_cell_side_angstrom": 8.66, "positions_angstrom": {"B": [[5.044, 0.93, 4.137], [3.201, 1.04, 6.045], [6.201, 2.895, 6.031], [7.367, 7.901, 6.8], [7.415, 1.828, 2.448], [4.549, 7.448, 5.935], [0.209, 6.916, 7.012], [4.795, 7.664, 2.694], [5.999, 1.623, 1.341], [3.642, 6.516, 7.791], [5.126, 3.584, 7.115], [3.666, 4.106, 7.82], [6.943, 4.186, 2.556], [5.759, 1.175, 5.792], [2.299, 6.623, 1.274], [5.804, 7.15, 7.259], [3.196, 7.593, 3.537], [0.41, 1.216, 2.935], [8.649, 2.613, 6.967], [6.27, 6.855, 5.634], [4.194, 6.225, 3.494], [8.186, 3.077, 4.444], [0.709, 7.454, 3.307], [6.49, 1.341, 8.228], [7.922, 7.131, 4.011], [8.22, 8.539, 2.171], [5.319, 4.599, 8.498], [1.381, 7.956, 8.011], [5.669, 5.952, 2.637], [0.589, 1.561, 4.492], [8.119, 1.645, 5.665], [3.096, 0.992, 7.949], [5.308, 6.632, 1.075], [0.529, 5.423, 1.368], [2.213, 1.46, 4.662], [6.833, 4.139, 0.549], [5.521, 4.245, 5.295], [1.707, 2.249, 0.69], [1.34, 0.045, 2.019], [2.963, 6.759, 6.243], [7.768, 4.769, 6.112], [2.474, 2.807, 8.046], [1.351, 4.699, 6.684], [2.72, 5.232, 5.435], [3.215, 1.239, 1.236], [0.301, 2.407, 1.66], [4.165, 2.161, 3.249], [8.318, 3.939, 1.361], [8.191, 7.688, 8.511], [8.144, 6.454, 2.37], [2.809, 4.544, 2.398], [1.872, 1.647, 2.229], [5.643, 2.62, 4.342], [2.641, 3.925, 0.66], [3.919, 2.281, 7.17], [7.351, 2.528, 0.718], [4.167, 3.656, 1.425], [6.043, 0.008, 0.796], [4.439, 4.699, 2.892], [1.14, 1.558, 6.113], [8.512, 4.788, 2.845], [3.429, 0.39, 4.273], [7.069, 5.651, 3.577], [2.727, 2.734, 5.811], [0.733, 6.822, 5.079], [5.543, 4.663, 1.566]], "C": [[7.69, 3.193, 5.948], [2.018, 5.17, 1.224], [1.993, 7.407, 2.576], [1.845, 0.36, 6.84], [6.666, 8.32, 8.119], [1.068, 5.278, 5.068], [3.526, 8.58, 0.388], [1.502, 3.092, 6.857], [4.669, 8.107, 1.187], [8.009, 1.874, 8.075], [7.149, 0.399, 5.637], [8.042, 6.436, 0.792], [8.059, 5.139, 0.114], [4.526, 2.125, 1.682], [4.481, 3.859, 4.225], [0.409, 0.049, 0.706], [5.52, 2.026, 7.198], [2.586, 2.311, 3.381], [3.603, 6.576, 4.824], [5.129, 6.135, 8.285], [0.764, 4.198, 4.002], [6.816, 8.015, 4.57], [5.949, 8.54, 3.413], [0.342, 1.446, 0.321], [8.597, 5.365, 7.31], [3.107, 3.882, 4.808], [6.929, 2.895, 3.461], [6.748, 0.344, 2.229], [4.461, 0.304, 5.548], [1.593, 7.557, 6.269], [2.878, 5.272, 7.042], [6.643, 5.386, 5.168], [2.699, 7.407, 0.027], [2.18, 3.747, 3.601]]}}, "run_times": ["melt and quenches on learned NEPs in LAMMPS, and an anneal on PET-MAD-S 1.6, 6 runs (100 atoms): 3,199 to 5,003 s each on 4 vCPUs (AMD EPYC, Intel Xeon).", "r²SCAN+rVV10 relaxation in VASP, 6 runs (100 atoms): 205 to 991 s each on 16 vCPUs (AMD EPYC, Intel Xeon).", "r²SCAN response to a field in VASP, 3 runs (100 atoms): 865 to 2,111 s each on 16 vCPUs (AMD EPYC).", "r²SCAN+rVV10 force constants in VASP, 3 runs (100 atoms): 603 to 702 s each on 16 vCPUs (AMD EPYC, Intel Xeon).", "r²SCAN+rVV10 elastic constants in VASP, with no result, 2 runs: 227 to 391 s each on 16 vCPUs (AMD EPYC, Intel Xeon).", "HSE06 levels in VASP, 4 runs (100 atoms): 37 to 80 s each on 16 vCPUs (AMD EPYC, Intel Xeon).", "r²SCAN optical spectrum in VASP, 4 runs (100 atoms): 147 to 172 s each on 16 vCPUs (AMD EPYC).", "r²SCAN response to a field in VASP, with no result: 2,535 s on 16 vCPUs (AMD EPYC).", "r²SCAN+rVV10 elastic constants in VASP, 4 runs (100 atoms): 233 to 1,459 s each on 16 vCPUs (AMD EPYC, Intel Xeon)."]}